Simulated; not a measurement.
{"material": "amorphous ErScO₃ on GaN", "family": "amorphous insulators on GaN and silicon carbide", "design": {"channel": "GaN", "host": "Sc", "guest": "Er", "share": 0.5, "nitrogen": 0}, "what": "one periodic stack of amorphous ErScO₃ and GaN(0001), with two interfaces", "formula": "Er21Ga120Sc21H18N120O72", "method": "Quenched from the melt with the learned potential PET-MAD, and partly relaxed in r²SCAN (our DFT code) with the channel's inner planes held. The barriers use this stack's line-up, HSE06 edges for the channel, and dielectric-dependent PBE0 edges for the vibrating glass. The channel is two mirrored halves, whose backs are capped with hydrogen and face each other across a gap.", "check_against_measurements": {"summary": "Barriers for holes were compared with 18 photoemission values from three groups, mostly of simple oxides on GaN. A change of insulator within one group's values was 0.63 eV off, against 1.03 eV for predicting no change, but among the metal oxides alone it was hardly better than predicting no change. Barriers for electrons failed the same check (1.6 eV off, no better than no change), and oxynitrides, the interface's own dipole and the other properties are unchecked.", "properties": {"barrier for holes": {"bar": "missed, with an error in a change of 0.63 eV, where 0.5 was allowed and predicting no change gives 1.03", "least_change_taken_as_resolved": "0.65 eV"}}, "failed": {"barrier for electrons": "an error in a change of 1.63 eV, against a bar of 0.50 and 1.60 for predicting no change"}}, "known_limit": "Against 12 measured cases on GaN and SiC, ten of this method's conduction edges were within about 0.8 eV, as often high as low. MgO's was about 3 eV too low, and that of an oxide of Al and Ti 1.5 eV too high. So a change in the barrier for electrons between insulators was no better than predicting none. Where our DFT code holds a lanthanide's 4f shell in the core, it uses pslibrary's PAW files with an added f projector. That projector was set by agreement with VASP, so a repeat in VASP isn't wholly independent.", "caveats": ["The learned potential treated Er as Y. DFT has Er with its 4f shell in the core, so the edges leave out any 4f levels.", "By our own rule, a cell is partly crystallised if its cations' strongest Bragg peak is over half a perfect crystal's. Glassy ones have 0.15 to 0.4 of it, and some lie between.", "The hybrid's gaps of these glasses can miss those of real films by about 2 eV either way. Silica's is 9.9 eV against a measured 8.9 (Afanas'ev and Stesmans, 2000), and MgO's barriers on GaN are 2.3 eV for holes and 0.1 for electrons, against a measured 1.2 and 2.8 (Supardan and colleagues, 2019)."], "quench_ps": 13.8, "partly_crystallised": false, "strongest_bragg_peak_of_the_cations": 0.286, "barriers_ev": {"electrons": 1.578, "holes": 0.938}, "r2scan_gap_at_one_k_point_ev": 2.17, "largest_force_left_ev_angstrom": 0.1, "structure_from_learned_potential": {"lattice_angstrom": [[9.567, 5.524, 0.0], [-9.567, 5.524, 0.0], [0.0, 0.0, 45.159]], "sites_fractional": [["Ga", 0.0054, 0.5046, 0.6225], ["Ga", 0.1681, 0.8363, 0.6207], ["Ga", 0.0023, 0.0004, 0.6133], ["Ga", 0.17, 0.34, 0.624], ["Ga", 0.3394, 0.6695, 0.6183], ["Ga", 0.3367, 0.1688, 0.624], ["Ga", 0.5036, 0.4998, 0.6233], ["Ga", 0.6682, 0.8342, 0.6209], ["Ga", 0.5001, 0.0001, 0.6217], ["Ga", 0.6683, 0.3294, 0.6192], ["Ga", 0.8351, 0.6677, 0.6211], ["Ga", 0.8361, 0.1689, 0.6219], ["N", 0.1687, 0.6691, 0.6071], ["N", 0.3341, 0.0036, 0.6074], ["N", 0.1696, 0.1707, 0.6088], ["N", 0.3373, 0.4983, 0.6071], ["N", 0.5056, 0.8378, 0.6057], ["N", 0.5006, 0.3322, 0.6074], ["N", 0.6684, 0.6675, 0.6074], ["N", 0.8356, 0.0019, 0.6069], ["N", 0.6685, 0.1619, 0.6062], ["N", 0.837, 0.5012, 0.6075], ["N", 0.0005, 0.8332, 0.6055], ["N", 0.0036, 0.3374, 0.608], ["Ga", 0.1664, 0.6664, 0.5637], ["Ga", 0.3339, 0.001, 0.5642], ["Ga", 0.1698, 0.1698, 0.5638], ["Ga", 0.3343, 0.4992, 0.5641], ["Ga", 0.5009, 0.8346, 0.5633], ["Ga", 0.4997, 0.3333, 0.5643], ["Ga", 0.6661, 0.6661, 0.5642], ["Ga", 0.8315, 0.0003, 0.563], ["Ga", 0.6665, 0.1653, 0.5635], ["Ga", 0.8342, 0.5, 0.564], ["Ga", 0.9998, 0.8315, 0.5624], ["Ga", 0.0008, 0.3342, 0.5645], ["N", 0.0, 0.5, 0.5496], ["N", 0.1667, 0.8333, 0.5496], ["N", 0.0, 0.0, 0.5496], ["N", 0.1667, 0.3333, 0.5496], ["N", 0.3333, 0.6667, 0.5496], ["N", 0.3333, 0.1667, 0.5496], ["N", 0.5, 0.5, 0.5496], ["N", 0.6667, 0.8333, 0.5496], ["N", 0.5, 0.0, 0.5496], ["N", 0.6667, 0.3333, 0.5496], ["N", 0.8333, 0.6667, 0.5496], ["N", 0.8333, 0.1667, 0.5496], ["Ga", 0.0, 0.5, 0.5063], ["Ga", 0.1667, 0.8333, 0.5063], ["Ga", 0.0, 0.0, 0.5063], ["Ga", 0.1667, 0.3333, 0.5063], ["Ga", 0.3333, 0.6667, 0.5063], ["Ga", 0.3333, 0.1667, 0.5063], ["Ga", 0.5, 0.5, 0.5063], ["Ga", 0.6667, 0.8333, 0.5063], ["Ga", 0.5, 0.0, 0.5063], ["Ga", 0.6667, 0.3333, 0.5063], ["Ga", 0.8333, 0.6667, 0.5063], ["Ga", 0.8333, 0.1667, 0.5063], ["N", 0.1667, 0.6667, 0.4921], ["N", 0.3333, 1.0, 0.4921], ["N", 0.1667, 0.1667, 0.4921], ["N", 0.3333, 0.5, 0.4921], ["N", 0.5, 0.8333, 0.4921], ["N", 0.5, 0.3333, 0.4921], ["N", 0.6667, 0.6667, 0.4921], ["N", 0.8333, 1.0, 0.4921], ["N", 0.6667, 0.1667, 0.4921], ["N", 0.8333, 0.5, 0.4921], ["N", 0.0, 0.8333, 0.4921], ["N", 1.0, 0.3333, 0.4921], ["Ga", 0.1667, 0.6667, 0.4488], ["Ga", 0.3333, 1.0, 0.4488], ["Ga", 0.1667, 0.1667, 0.4488], ["Ga", 0.3333, 0.5, 0.4488], ["Ga", 0.5, 0.8333, 0.4488], ["Ga", 0.5, 0.3333, 0.4488], ["Ga", 0.6667, 0.6667, 0.4488], ["Ga", 0.8333, 1.0, 0.4488], ["Ga", 0.6667, 0.1667, 0.4488], ["Ga", 0.8333, 0.5, 0.4488], ["Ga", 0.0, 0.8333, 0.4488], ["Ga", 1.0, 0.3333, 0.4488], ["N", 0.0, 0.5, 0.4346], ["N", 0.1667, 0.8333, 0.4346], ["N", 0.0, 0.0, 0.4346], ["N", 0.1667, 0.3333, 0.4346], ["N", 0.3333, 0.6667, 0.4346], ["N", 0.3333, 0.1667, 0.4346], ["N", 0.5, 0.5, 0.4346], ["N", 0.6667, 0.8333, 0.4346], ["N", 0.5, 0.0, 0.4346], ["N", 0.6667, 0.3333, 0.4346], ["N", 0.8333, 0.6667, 0.4346], ["N", 0.8333, 0.1667, 0.4346], ["Ga", 0.0, 0.5, 0.3913], ["Ga", 0.1667, 0.8333, 0.3913], ["Ga", 0.0, 0.0, 0.3913], ["Ga", 0.1667, 0.3333, 0.3913], ["Ga", 0.3333, 0.6667, 0.3913], ["Ga", 0.3333, 0.1667, 0.3913], ["Ga", 0.5, 0.5, 0.3913], ["Ga", 0.6667, 0.8333, 0.3913], ["Ga", 0.5, 0.0, 0.3913], ["Ga", 0.6667, 0.3333, 0.3913], ["Ga", 0.8333, 0.6667, 0.3913], ["Ga", 0.8333, 0.1667, 0.3913], ["N", 0.1667, 0.6667, 0.3771], ["N", 0.3333, 1.0, 0.3771], ["N", 0.1667, 0.1667, 0.3771], ["N", 0.3333, 0.5, 0.3771], ["N", 0.5, 0.8333, 0.3771], ["N", 0.5, 0.3333, 0.3771], ["N", 0.6667, 0.6667, 0.3771], ["N", 0.8333, 1.0, 0.3771], ["N", 0.6667, 0.1667, 0.3771], ["N", 0.8333, 0.5, 0.3771], ["N", 0.0, 0.8333, 0.3771], ["N", 1.0, 0.3333, 0.3771], ["H", 0.3333, 1.0, 0.3545], ["H", 0.1667, 0.1667, 0.3545], ["H", 0.3333, 0.5, 0.3545], ["H", 0.5, 0.8333, 0.3545], ["H", 0.6667, 0.6667, 0.3545], ["H", 0.6667, 0.1667, 0.3545], ["H", 0.8333, 0.5, 0.3545], ["H", 0.0, 0.8333, 0.3545], ["H", 1.0, 0.3333, 0.3545], ["Ga", 0.9946, 0.4987, 0.9991], ["Ga", 0.1556, 0.8287, 0.9997], ["Ga", 0.005, 0.0073, 0.9987], ["Ga", 0.1644, 0.3338, 0.9975], ["Ga", 0.3271, 0.6654, 0.0002], ["Ga", 0.3313, 0.1653, 0.9983], ["Ga", 0.4967, 0.4974, 0.0007], ["Ga", 0.6722, 0.8358, 0.0009], ["Ga", 0.4972, 0.9972, 0.9977], ["Ga", 0.6633, 0.3265, 0.9992], ["Ga", 0.8295, 0.6665, 0.0094], ["Ga", 0.8328, 0.1635, 0.9988], ["N", 0.1612, 0.6653, 0.0142], ["N", 0.3283, 0.996, 0.0127], ["N", 0.1696, 0.1716, 0.014], ["N", 0.3299, 0.4996, 0.0138], ["N", 0.4993, 0.8312, 0.0129], ["N", 0.4987, 0.331, 0.0138], ["N", 0.662, 0.6647, 0.0158], ["N", 0.8367, 0.0007, 0.0147], ["N", 0.6643, 0.1614, 0.0139], ["N", 0.8287, 0.4974, 0.0143], ["N", 0.9952, 0.8363, 0.0152], ["N", 0.9974, 0.3333, 0.0131], ["Ga", 0.1661, 0.6665, 0.0573], ["Ga", 0.3335, 0.0001, 0.0565], ["Ga", 0.1678, 0.1682, 0.0569], ["Ga", 0.332, 0.4993, 0.0571], ["Ga", 0.4997, 0.8335, 0.0568], ["Ga", 0.4996, 0.3324, 0.057], ["Ga", 0.6639, 0.6664, 0.0591], ["Ga", 0.8346, 0.0008, 0.0574], ["Ga", 0.6664, 0.1651, 0.0569], ["Ga", 0.8329, 0.4972, 0.0583], ["Ga", 0.0019, 0.8365, 0.0586], ["Ga", 1.0, 0.3327, 0.0566], ["N", 0.0, 0.5, 0.0717], ["N", 0.1667, 0.8333, 0.0717], ["N", 0.0, 0.0, 0.0717], ["N", 0.1667, 0.3333, 0.0717], ["N", 0.3333, 0.6667, 0.0717], ["N", 0.3333, 0.1667, 0.0717], ["N", 0.5, 0.5, 0.0717], ["N", 0.6667, 0.8333, 0.0717], ["N", 0.5, 0.0, 0.0717], ["N", 0.6667, 0.3333, 0.0717], ["N", 0.8333, 0.6667, 0.0717], ["N", 0.8333, 0.1667, 0.0717], ["Ga", 0.0, 0.5, 0.115], ["Ga", 0.1667, 0.8333, 0.115], ["Ga", 0.0, 0.0, 0.115], ["Ga", 0.1667, 0.3333, 0.115], ["Ga", 0.3333, 0.6667, 0.115], ["Ga", 0.3333, 0.1667, 0.115], ["Ga", 0.5, 0.5, 0.115], ["Ga", 0.6667, 0.8333, 0.115], ["Ga", 0.5, 0.0, 0.115], ["Ga", 0.6667, 0.3333, 0.115], ["Ga", 0.8333, 0.6667, 0.115], ["Ga", 0.8333, 0.1667, 0.115], ["N", 0.1667, 0.6667, 0.1292], ["N", 0.3333, 1.0, 0.1292], ["N", 0.1667, 0.1667, 0.1292], ["N", 0.3333, 0.5, 0.1292], ["N", 0.5, 0.8333, 0.1292], ["N", 0.5, 0.3333, 0.1292], ["N", 0.6667, 0.6667, 0.1292], ["N", 0.8333, 1.0, 0.1292], ["N", 0.6667, 0.1667, 0.1292], ["N", 0.8333, 0.5, 0.1292], ["N", 0.0, 0.8333, 0.1292], ["N", 1.0, 0.3333, 0.1292], ["Ga", 0.1667, 0.6667, 0.1725], ["Ga", 0.3333, 1.0, 0.1725], ["Ga", 0.1667, 0.1667, 0.1725], ["Ga", 0.3333, 0.5, 0.1725], ["Ga", 0.5, 0.8333, 0.1725], ["Ga", 0.5, 0.3333, 0.1725], ["Ga", 0.6667, 0.6667, 0.1725], ["Ga", 0.8333, 1.0, 0.1725], ["Ga", 0.6667, 0.1667, 0.1725], ["Ga", 0.8333, 0.5, 0.1725], ["Ga", 0.0, 0.8333, 0.1725], ["Ga", 1.0, 0.3333, 0.1725], ["N", 0.0, 0.5, 0.1867], ["N", 0.1667, 0.8333, 0.1867], ["N", 0.0, 0.0, 0.1867], ["N", 0.1667, 0.3333, 0.1867], ["N", 0.3333, 0.6667, 0.1867], ["N", 0.3333, 0.1667, 0.1867], ["N", 0.5, 0.5, 0.1867], ["N", 0.6667, 0.8333, 0.1867], ["N", 0.5, 0.0, 0.1867], ["N", 0.6667, 0.3333, 0.1867], ["N", 0.8333, 0.6667, 0.1867], ["N", 0.8333, 0.1667, 0.1867], ["Ga", 0.0, 0.5, 0.23], ["Ga", 0.1667, 0.8333, 0.23], ["Ga", 0.0, 0.0, 0.23], ["Ga", 0.1667, 0.3333, 0.23], ["Ga", 0.3333, 0.6667, 0.23], ["Ga", 0.3333, 0.1667, 0.23], ["Ga", 0.5, 0.5, 0.23], ["Ga", 0.6667, 0.8333, 0.23], ["Ga", 0.5, 0.0, 0.23], ["Ga", 0.6667, 0.3333, 0.23], ["Ga", 0.8333, 0.6667, 0.23], ["Ga", 0.8333, 0.1667, 0.23], ["N", 0.1667, 0.6667, 0.2442], ["N", 0.3333, 1.0, 0.2442], ["N", 0.1667, 0.1667, 0.2442], ["N", 0.3333, 0.5, 0.2442], ["N", 0.5, 0.8333, 0.2442], ["N", 0.5, 0.3333, 0.2442], ["N", 0.6667, 0.6667, 0.2442], ["N", 0.8333, 1.0, 0.2442], ["N", 0.6667, 0.1667, 0.2442], ["N", 0.8333, 0.5, 0.2442], ["N", 0.0, 0.8333, 0.2442], ["N", 1.0, 0.3333, 0.2442], ["H", 0.3333, 1.0, 0.2668], ["H", 0.1667, 0.1667, 0.2668], ["H", 0.3333, 0.5, 0.2668], ["H", 0.5, 0.8333, 0.2668], ["H", 0.6667, 0.6667, 0.2668], ["H", 0.6667, 0.1667, 0.2668], ["H", 0.8333, 0.5, 0.2668], ["H", 0.0, 0.8333, 0.2668], ["H", 1.0, 0.3333, 0.2668], ["O", 0.695, 0.8207, 0.9608], ["Er", 0.002, 0.307, 0.7547], ["Sc", 0.0422, 0.8971, 0.8121], ["O", 0.3761, 0.8674, 0.8882], ["Sc", 0.2131, 0.2284, 0.8138], ["O", 0.18, 0.3568, 0.6644], ["Er", 0.854, 0.983, 0.9313], ["O", 0.8023, 0.1498, 0.7831], ["O", 0.398, 0.3325, 0.7242], ["O", 0.1536, 0.053, 0.7811], ["O", 0.066, 0.5162, 0.8413], ["O", 0.8322, 0.1648, 0.8416], ["O", 0.6625, 0.3094, 0.9593], ["Er", 0.5445, 0.3324, 0.6904], ["Sc", 0.8441, 0.0275, 0.8145], ["O", 0.7098, 0.3497, 0.8373], ["O", 0.8532, 0.1765, 0.6623], ["O", 0.0332, 0.1308, 0.8989], ["Er", 0.5181, 0.3497, 0.933], ["O", 0.1902, 0.0387, 0.7212], ["O", 0.1252, 0.3319, 0.793], ["Sc", 0.4215, 0.4984, 0.7489], ["O", 0.8388, 0.8798, 0.7803], ["Er", 0.6758, 0.1489, 0.931], ["O", 0.4646, 0.6763, 0.7136], ["O", 0.4823, 0.1378, 0.7203], ["O", 0.6718, 0.2966, 0.6586], ["O", 0.678, 0.8465, 0.662], ["O", 0.2252, 0.3675, 0.8457], ["Sc", 0.6787, 0.17, 0.8178], ["O", 0.2125, 0.7401, 0.7086], ["O", 0.2295, 0.0356, 0.9021], ["Er", 0.01, 0.2877, 0.8713], ["O", 0.0271, 0.0625, 0.8343], ["O", 0.1581, 0.9049, 0.8473], ["O", 0.2703, 0.6745, 0.7893], ["O", 0.0155, 0.7291, 0.7892], ["Sc", 0.5452, 0.3667, 0.8147], ["O", 0.5428, 0.6826, 0.8921], ["Er", 0.9417, 0.6497, 0.9296], ["O", 0.7096, 0.5141, 0.9121], ["O", 0.8561, 0.6867, 0.6613], ["Er", 0.693, 0.6784, 0.6898], ["O", 0.3725, 0.2091, 0.8336], ["O", 0.3547, 0.3556, 0.9054], ["O", 0.9788, 0.4958, 0.7544], ["O", 0.3127, 0.6599, 0.9583], ["O", 0.8303, 0.2353, 0.7189], ["O", 0.1414, 0.8435, 0.6603], ["Er", 0.3628, 0.1706, 0.758], ["O", 0.4712, 0.9736, 0.6618], ["Sc", 0.5111, 0.8343, 0.6826], ["Sc", 0.7479, 0.3815, 0.8828], ["Sc", 0.0078, 0.6881, 0.6868], ["O", 0.5162, 0.9953, 0.8361], ["Sc", 0.6794, 0.6911, 0.8106], ["O", 0.4856, 0.9854, 0.9567], ["Sc", 0.4626, 0.806, 0.8067], ["O", 0.3341, 0.1721, 0.9573], ["O", 0.5157, 0.6631, 0.7838], ["O", 0.1066, 0.8124, 0.9604], ["O", 0.5089, 0.5131, 0.9603], ["O", 0.9832, 0.5073, 0.9585], ["Er", 0.2299, 0.5533, 0.6919], ["O", 0.5345, 0.9212, 0.7711], ["O", 0.393, 0.3551, 0.7838], ["O", 0.8671, 0.3182, 0.9007], ["Sc", 0.8287, 0.0592, 0.6987], ["Er", 0.1476, 0.7042, 0.757], ["O", 0.7198, 0.5374, 0.7951], ["Sc", 0.0591, 0.9735, 0.8776], ["Er", 0.7357, 0.6682, 0.878], ["Er", 0.8112, 0.5629, 0.7509], ["O", 0.565, 0.5319, 0.8434], ["O", 0.6348, 0.9677, 0.7148], ["Er", 0.2017, 0.2349, 0.7002], ["O", 0.9065, 0.8308, 0.9047], ["O", 0.2053, 0.5012, 0.8946], ["Er", 0.31, 0.9772, 0.6909], ["O", 0.6792, 0.9754, 0.9033], ["O", 0.6345, 0.5963, 0.7361], ["Sc", 0.1904, 0.1957, 0.932], ["O", 0.0051, 0.1326, 0.7255], ["O", 0.859, 0.7585, 0.836], ["O", 0.8924, 0.5859, 0.8736], ["O", 0.5656, 0.218, 0.7838], ["Sc", 0.2111, 0.5109, 0.8171], ["O", 0.1652, 0.3476, 0.956], ["O", 0.014, 0.5157, 0.6656], ["Sc", 0.55, 0.8677, 0.871], ["Er", 0.6411, 0.8169, 0.7485], ["Sc", 0.837, 0.3434, 0.6833], ["Er", 0.6371, 0.12, 0.7479], ["Sc", 0.1419, 0.5058, 0.9373], ["O", 0.1342, 0.6856, 0.9129], ["Er", 0.3816, 0.0599, 0.8641], ["O", 0.9748, 0.7499, 0.7276], ["O", 0.8197, 0.8784, 0.7153], ["O", 0.5587, 0.2141, 0.8971], ["Sc", 0.38, 0.4897, 0.8736], ["Sc", 0.2052, 0.6669, 0.8738], ["O", 0.6605, 0.8563, 0.8303], ["Er", 0.9042, 0.5738, 0.8265], ["O", 0.3634, 0.6781, 0.6578], ["O", 0.2132, 0.4199, 0.7292], ["O", 0.8254, 0.1349, 0.9589], ["O", 0.3646, 0.6729, 0.8459], ["Er", 0.5053, 0.6842, 0.9391], ["O", 0.0347, 0.0407, 0.9589], ["O", 0.5363, 0.4969, 0.6632], ["Er", 0.2881, 0.9085, 0.932], ["O", 0.7718, 0.4676, 0.7056], ["O", 0.3352, 0.1723, 0.6654], ["Sc", 0.9966, 0.9471, 0.7419]]}, "structure_after_r2scan": {"lattice_angstrom": [[9.567, 5.524, 0.0], [-9.567, 5.524, 0.0], [0.0, 0.0, 45.159]], "sites_fractional": [["Ga", 0.0062, 0.5057, 0.6233], ["Ga", 0.1693, 0.8385, 0.6211], ["Ga", 0.003, 0.001, 0.6139], ["Ga", 0.1711, 0.3416, 0.6249], ["Ga", 0.34, 0.67, 0.6194], ["Ga", 0.3377, 0.1702, 0.6246], ["Ga", 0.5052, 0.5009, 0.6242], ["Ga", 0.6685, 0.8349, 0.6215], ["Ga", 0.5004, 0.0008, 0.6223], ["Ga", 0.669, 0.3303, 0.6199], ["Ga", 0.8358, 0.6684, 0.622], ["Ga", 0.8368, 0.1702, 0.6224], ["N", 0.1696, 0.6705, 0.6077], ["N", 0.3353, 0.0052, 0.6076], ["N", 0.1705, 0.172, 0.6092], ["N", 0.3386, 0.4997, 0.6077], ["N", 0.5056, 0.8382, 0.6063], ["N", 0.5017, 0.3336, 0.6079], ["N", 0.6695, 0.6686, 0.6079], ["N", 0.836, 0.0027, 0.6073], ["N", 0.6689, 0.1629, 0.6066], ["N", 0.8382, 0.5023, 0.608], ["N", 0.0008, 0.8336, 0.6059], ["N", 0.0047, 0.3388, 0.6084], ["Ga", 0.1665, 0.6666, 0.5642], ["Ga", 0.3343, 0.0014, 0.5645], ["Ga", 0.17, 0.1703, 0.5641], ["Ga", 0.3346, 0.4995, 0.5646], ["Ga", 0.5009, 0.8347, 0.5637], ["Ga", 0.4999, 0.3337, 0.5646], ["Ga", 0.6663, 0.6663, 0.5645], ["Ga", 0.8315, 0.0004, 0.5634], ["Ga", 0.6664, 0.1654, 0.5639], ["Ga", 0.8345, 0.5003, 0.5644], ["Ga", 0.9998, 0.8314, 0.5628], ["Ga", 0.0011, 0.3347, 0.5649], ["N", 0.0, 0.5, 0.5496], ["N", 0.1667, 0.8333, 0.5496], ["N", 0.0, 0.0, 0.5496], ["N", 0.1667, 0.3333, 0.5496], ["N", 0.3333, 0.6667, 0.5496], ["N", 0.3333, 0.1667, 0.5496], ["N", 0.5, 0.5, 0.5496], ["N", 0.6667, 0.8333, 0.5496], ["N", 0.5, 0.0, 0.5496], ["N", 0.6667, 0.3333, 0.5496], ["N", 0.8333, 0.6667, 0.5496], ["N", 0.8333, 0.1667, 0.5496], ["Ga", 0.0, 0.5, 0.5063], ["Ga", 0.1667, 0.8333, 0.5063], ["Ga", 0.0, 0.0, 0.5063], ["Ga", 0.1667, 0.3333, 0.5063], ["Ga", 0.3333, 0.6667, 0.5063], ["Ga", 0.3333, 0.1667, 0.5063], ["Ga", 0.5, 0.5, 0.5063], ["Ga", 0.6667, 0.8333, 0.5063], ["Ga", 0.5, 0.0, 0.5063], ["Ga", 0.6667, 0.3333, 0.5063], ["Ga", 0.8333, 0.6667, 0.5063], ["Ga", 0.8333, 0.1667, 0.5063], ["N", 0.1667, 0.6667, 0.4921], ["N", 0.3333, 1.0, 0.4921], ["N", 0.1667, 0.1667, 0.4921], ["N", 0.3333, 0.5, 0.4921], ["N", 0.5, 0.8333, 0.4921], ["N", 0.5, 0.3333, 0.4921], ["N", 0.6667, 0.6667, 0.4921], ["N", 0.8333, 1.0, 0.4921], ["N", 0.6667, 0.1667, 0.4921], ["N", 0.8333, 0.5, 0.4921], ["N", 0.0, 0.8333, 0.4921], ["N", 1.0, 0.3333, 0.4921], ["Ga", 0.1667, 0.6667, 0.4488], ["Ga", 0.3333, 1.0, 0.4488], ["Ga", 0.1667, 0.1667, 0.4488], ["Ga", 0.3333, 0.5, 0.4488], ["Ga", 0.5, 0.8333, 0.4488], ["Ga", 0.5, 0.3333, 0.4488], ["Ga", 0.6667, 0.6667, 0.4488], ["Ga", 0.8333, 1.0, 0.4488], ["Ga", 0.6667, 0.1667, 0.4488], ["Ga", 0.8333, 0.5, 0.4488], ["Ga", 0.0, 0.8333, 0.4488], ["Ga", 1.0, 0.3333, 0.4488], ["N", 0.0, 0.5, 0.4346], ["N", 0.1667, 0.8333, 0.4346], ["N", 0.0, 0.0, 0.4346], ["N", 0.1667, 0.3333, 0.4346], ["N", 0.3333, 0.6667, 0.4346], ["N", 0.3333, 0.1667, 0.4346], ["N", 0.5, 0.5, 0.4346], ["N", 0.6667, 0.8333, 0.4346], ["N", 0.5, 0.0, 0.4346], ["N", 0.6667, 0.3333, 0.4346], ["N", 0.8333, 0.6667, 0.4346], ["N", 0.8333, 0.1667, 0.4346], ["Ga", 0.0, 0.5, 0.3913], ["Ga", 0.1667, 0.8333, 0.3913], ["Ga", 0.0, 0.0, 0.3913], ["Ga", 0.1667, 0.3333, 0.3913], ["Ga", 0.3333, 0.6667, 0.3913], ["Ga", 0.3333, 0.1667, 0.3913], ["Ga", 0.5, 0.5, 0.3913], ["Ga", 0.6667, 0.8333, 0.3913], ["Ga", 0.5, 0.0, 0.3913], ["Ga", 0.6667, 0.3333, 0.3913], ["Ga", 0.8333, 0.6667, 0.3913], ["Ga", 0.8333, 0.1667, 0.3913], ["N", 0.1667, 0.6667, 0.3771], ["N", 0.3333, 1.0, 0.3771], ["N", 0.1667, 0.1667, 0.3771], ["N", 0.3333, 0.5, 0.3771], ["N", 0.5, 0.8333, 0.3771], ["N", 0.5, 0.3333, 0.3771], ["N", 0.6667, 0.6667, 0.3771], ["N", 0.8333, 1.0, 0.3771], ["N", 0.6667, 0.1667, 0.3771], ["N", 0.8333, 0.5, 0.3771], ["N", 0.0, 0.8333, 0.3771], ["N", 1.0, 0.3333, 0.3771], ["H", 0.3333, 1.0, 0.3545], ["H", 0.1667, 0.1667, 0.3545], ["H", 0.3333, 0.5, 0.3545], ["H", 0.5, 0.8333, 0.3545], ["H", 0.6667, 0.6667, 0.3545], ["H", 0.6667, 0.1667, 0.3545], ["H", 0.8333, 0.5, 0.3545], ["H", 0.0, 0.8333, 0.3545], ["H", 1.0, 0.3333, 0.3545], ["Ga", 0.9944, 0.4998, 0.9985], ["Ga", 0.1565, 0.8296, 0.9986], ["Ga", 0.002, 0.0059, 0.9988], ["Ga", 0.164, 0.3351, 0.9977], ["Ga", 0.3296, 0.6656, 0.9988], ["Ga", 0.3315, 0.167, 0.9985], ["Ga", 0.4988, 0.495, 0.002], ["Ga", 0.6668, 0.832, 0.9984], ["Ga", 0.4959, 0.9985, 0.9969], ["Ga", 0.6626, 0.3267, 0.9988], ["Ga", 0.8286, 0.6667, 0.0087], ["Ga", 0.8302, 0.1611, 0.9982], ["N", 0.163, 0.6658, 0.0133], ["N", 0.3275, 0.9966, 0.0125], ["N", 0.1673, 0.171, 0.0137], ["N", 0.331, 0.4996, 0.0136], ["N", 0.4985, 0.8324, 0.0123], ["N", 0.4987, 0.3282, 0.0148], ["N", 0.6624, 0.6665, 0.0158], ["N", 0.8322, 0.9967, 0.0139], ["N", 0.6637, 0.1613, 0.0136], ["N", 0.8286, 0.4979, 0.0141], ["N", 0.996, 0.8361, 0.0147], ["N", 0.9958, 0.3328, 0.0126], ["Ga", 0.1666, 0.6668, 0.0567], ["Ga", 0.3334, 0.0001, 0.0562], ["Ga", 0.1675, 0.1682, 0.0568], ["Ga", 0.3319, 0.4996, 0.0569], ["Ga", 0.4998, 0.8338, 0.0562], ["Ga", 0.4997, 0.3317, 0.0574], ["Ga", 0.6643, 0.6673, 0.0588], ["Ga", 0.8333, 0.9997, 0.0568], ["Ga", 0.6661, 0.165, 0.0565], ["Ga", 0.8327, 0.4972, 0.058], ["Ga", 0.002, 0.8364, 0.0582], ["Ga", 0.9994, 0.3326, 0.0563], ["N", 0.0, 0.5, 0.0717], ["N", 0.1667, 0.8333, 0.0717], ["N", 0.0, 0.0, 0.0717], ["N", 0.1667, 0.3333, 0.0717], ["N", 0.3333, 0.6667, 0.0717], ["N", 0.3333, 0.1667, 0.0717], ["N", 0.5, 0.5, 0.0717], ["N", 0.6667, 0.8333, 0.0717], ["N", 0.5, 0.0, 0.0717], ["N", 0.6667, 0.3333, 0.0717], ["N", 0.8333, 0.6667, 0.0717], ["N", 0.8333, 0.1667, 0.0717], ["Ga", 0.0, 0.5, 0.115], ["Ga", 0.1667, 0.8333, 0.115], ["Ga", 0.0, 0.0, 0.115], ["Ga", 0.1667, 0.3333, 0.115], ["Ga", 0.3333, 0.6667, 0.115], ["Ga", 0.3333, 0.1667, 0.115], ["Ga", 0.5, 0.5, 0.115], ["Ga", 0.6667, 0.8333, 0.115], ["Ga", 0.5, 0.0, 0.115], ["Ga", 0.6667, 0.3333, 0.115], ["Ga", 0.8333, 0.6667, 0.115], ["Ga", 0.8333, 0.1667, 0.115], ["N", 0.1667, 0.6667, 0.1292], ["N", 0.3333, 1.0, 0.1292], ["N", 0.1667, 0.1667, 0.1292], ["N", 0.3333, 0.5, 0.1292], ["N", 0.5, 0.8333, 0.1292], ["N", 0.5, 0.3333, 0.1292], ["N", 0.6667, 0.6667, 0.1292], ["N", 0.8333, 1.0, 0.1292], ["N", 0.6667, 0.1667, 0.1292], ["N", 0.8333, 0.5, 0.1292], ["N", 0.0, 0.8333, 0.1292], ["N", 1.0, 0.3333, 0.1292], ["Ga", 0.1667, 0.6667, 0.1725], ["Ga", 0.3333, 1.0, 0.1725], ["Ga", 0.1667, 0.1667, 0.1725], ["Ga", 0.3333, 0.5, 0.1725], ["Ga", 0.5, 0.8333, 0.1725], ["Ga", 0.5, 0.3333, 0.1725], ["Ga", 0.6667, 0.6667, 0.1725], ["Ga", 0.8333, 1.0, 0.1725], ["Ga", 0.6667, 0.1667, 0.1725], ["Ga", 0.8333, 0.5, 0.1725], ["Ga", 0.0, 0.8333, 0.1725], ["Ga", 1.0, 0.3333, 0.1725], ["N", 0.0, 0.5, 0.1867], ["N", 0.1667, 0.8333, 0.1867], ["N", 0.0, 0.0, 0.1867], ["N", 0.1667, 0.3333, 0.1867], ["N", 0.3333, 0.6667, 0.1867], ["N", 0.3333, 0.1667, 0.1867], ["N", 0.5, 0.5, 0.1867], ["N", 0.6667, 0.8333, 0.1867], ["N", 0.5, 0.0, 0.1867], ["N", 0.6667, 0.3333, 0.1867], ["N", 0.8333, 0.6667, 0.1867], ["N", 0.8333, 0.1667, 0.1867], ["Ga", 0.0, 0.5, 0.23], ["Ga", 0.1667, 0.8333, 0.23], ["Ga", 0.0, 0.0, 0.23], ["Ga", 0.1667, 0.3333, 0.23], ["Ga", 0.3333, 0.6667, 0.23], ["Ga", 0.3333, 0.1667, 0.23], ["Ga", 0.5, 0.5, 0.23], ["Ga", 0.6667, 0.8333, 0.23], ["Ga", 0.5, 0.0, 0.23], ["Ga", 0.6667, 0.3333, 0.23], ["Ga", 0.8333, 0.6667, 0.23], ["Ga", 0.8333, 0.1667, 0.23], ["N", 0.1667, 0.6667, 0.2442], ["N", 0.3333, 1.0, 0.2442], ["N", 0.1667, 0.1667, 0.2442], ["N", 0.3333, 0.5, 0.2442], ["N", 0.5, 0.8333, 0.2442], ["N", 0.5, 0.3333, 0.2442], ["N", 0.6667, 0.6667, 0.2442], ["N", 0.8333, 1.0, 0.2442], ["N", 0.6667, 0.1667, 0.2442], ["N", 0.8333, 0.5, 0.2442], ["N", 0.0, 0.8333, 0.2442], ["N", 1.0, 0.3333, 0.2442], ["H", 0.3333, 1.0, 0.2668], ["H", 0.1667, 0.1667, 0.2668], ["H", 0.3333, 0.5, 0.2668], ["H", 0.5, 0.8333, 0.2668], ["H", 0.6667, 0.6667, 0.2668], ["H", 0.6667, 0.1667, 0.2668], ["H", 0.8333, 0.5, 0.2668], ["H", 0.0, 0.8333, 0.2668], ["H", 1.0, 0.3333, 0.2668], ["O", 0.6735, 0.8057, 0.9579], ["Er", 0.0042, 0.3105, 0.7542], ["Sc", 0.0475, 0.8995, 0.8123], ["O", 0.378, 0.8725, 0.8875], ["Sc", 0.2171, 0.2328, 0.8139], ["O", 0.182, 0.3601, 0.6655], ["Er", 0.8371, 0.9709, 0.9304], ["O", 0.8097, 0.1633, 0.7827], ["O", 0.4024, 0.3362, 0.7246], ["O", 0.161, 0.0546, 0.7814], ["O", 0.0671, 0.5241, 0.8404], ["O", 0.8373, 0.1705, 0.8415], ["O", 0.6602, 0.3076, 0.959], ["Er", 0.5456, 0.334, 0.6911], ["Sc", 0.8491, 0.0354, 0.8137], ["O", 0.7144, 0.3555, 0.8371], ["O", 0.8534, 0.1789, 0.6627], ["O", 0.0318, 0.1351, 0.8993], ["Er", 0.5177, 0.3439, 0.9318], ["O", 0.1949, 0.0454, 0.7214], ["O", 0.1256, 0.3327, 0.7925], ["Sc", 0.4267, 0.5044, 0.7488], ["O", 0.8427, 0.8851, 0.78], ["Er", 0.6758, 0.1511, 0.9305], ["O", 0.4661, 0.6784, 0.7147], ["O", 0.4841, 0.1393, 0.7208], ["O", 0.673, 0.3011, 0.6594], ["O", 0.6753, 0.8443, 0.6627], ["O", 0.2256, 0.3715, 0.8456], ["Sc", 0.6826, 0.1752, 0.8174], ["O", 0.2191, 0.7477, 0.7089], ["O", 0.2344, 0.0459, 0.9024], ["Er", 0.0111, 0.2906, 0.8716], ["O", 0.0299, 0.0643, 0.8343], ["O", 0.1635, 0.9116, 0.848], ["O", 0.2741, 0.6798, 0.7884], ["O", 0.0189, 0.7286, 0.7897], ["Sc", 0.5484, 0.3708, 0.8142], ["O", 0.5587, 0.7027, 0.8908], ["Er", 0.945, 0.6539, 0.9278], ["O", 0.7116, 0.5166, 0.9119], ["O", 0.8563, 0.6862, 0.6624], ["Er", 0.6945, 0.6823, 0.6899], ["O", 0.3777, 0.2172, 0.835], ["O", 0.3932, 0.4206, 0.9087], ["O", 0.9864, 0.5008, 0.7525], ["O", 0.32, 0.6511, 0.9572], ["O", 0.8315, 0.2356, 0.7197], ["O", 0.1449, 0.8521, 0.6608], ["Er", 0.3665, 0.1748, 0.7577], ["O", 0.4706, 0.9753, 0.6625], ["Sc", 0.5095, 0.8358, 0.6837], ["Sc", 0.7508, 0.3842, 0.8827], ["Sc", 0.0159, 0.6961, 0.6872], ["O", 0.5184, 0.0007, 0.836], ["Sc", 0.6862, 0.6976, 0.8102], ["O", 0.4809, 0.995, 0.9559], ["Sc", 0.4677, 0.8094, 0.8064], ["O", 0.3314, 0.1807, 0.9576], ["O", 0.5211, 0.6674, 0.7834], ["O", 0.111, 0.8177, 0.9591], ["O", 0.5268, 0.5008, 0.9627], ["O", 0.9851, 0.5145, 0.958], ["Er", 0.2302, 0.5557, 0.6929], ["O", 0.5518, 0.9304, 0.7722], ["O", 0.3956, 0.3567, 0.7839], ["O", 0.8725, 0.3248, 0.9011], ["Sc", 0.8311, 0.0627, 0.6993], ["Er", 0.1482, 0.707, 0.757], ["O", 0.7252, 0.5415, 0.7947], ["Sc", 0.0617, 0.9812, 0.8775], ["Er", 0.7389, 0.6696, 0.8776], ["Er", 0.815, 0.5679, 0.7507], ["O", 0.5703, 0.54, 0.8428], ["O", 0.6368, 0.9691, 0.7156], ["Er", 0.2066, 0.242, 0.7014], ["O", 0.9071, 0.8337, 0.9045], ["O", 0.204, 0.5059, 0.8936], ["Er", 0.3132, 0.9846, 0.6913], ["O", 0.6909, 0.9969, 0.9015], ["O", 0.642, 0.6044, 0.736], ["Sc", 0.1756, 0.1882, 0.9345], ["O", 0.0097, 0.138, 0.7259], ["O", 0.8639, 0.7596, 0.8362], ["O", 0.8955, 0.5896, 0.874], ["O", 0.5653, 0.2189, 0.7835], ["Sc", 0.2089, 0.5132, 0.816], ["O", 0.1612, 0.3473, 0.9562], ["O", 0.0161, 0.5191, 0.6667], ["Sc", 0.5587, 0.879, 0.871], ["Er", 0.6454, 0.8193, 0.7483], ["Sc", 0.8369, 0.3461, 0.6844], ["Er", 0.6406, 0.1233, 0.748], ["Sc", 0.1407, 0.509, 0.9359], ["O", 0.1378, 0.69, 0.9124], ["Er", 0.3837, 0.062, 0.8635], ["O", 0.9789, 0.7523, 0.7282], ["O", 0.823, 0.8815, 0.7154], ["O", 0.5592, 0.2155, 0.897], ["Sc", 0.3906, 0.5094, 0.8705], ["Sc", 0.2063, 0.6711, 0.8728], ["O", 0.6663, 0.8625, 0.83], ["Er", 0.9038, 0.5765, 0.8267], ["O", 0.3622, 0.6773, 0.6589], ["O", 0.2165, 0.4218, 0.7292], ["O", 0.8149, 0.1243, 0.9586], ["O", 0.3661, 0.6722, 0.8454], ["Er", 0.4893, 0.6336, 0.9362], ["O", 0.0217, 0.036, 0.9586], ["O", 0.5398, 0.4993, 0.6641], ["Er", 0.2896, 0.9099, 0.93], ["O", 0.7638, 0.4587, 0.708], ["O", 0.3384, 0.1757, 0.6662], ["Sc", 0.0006, 0.9521, 0.742]]}, "definitions": "The barrier for holes is the channel's valence edge less the insulator's, and that for electrons is the insulator's conduction edge less the channel's. By our own rule, the glass's valence edge passes over one filled level for every 20 anions, which in oxides usually puts it 0.2 to 0.7 eV under the highest, and with nitrogen can put it further. Its conduction edge passes over up to as many empty levels that are spread over fewer than ten atoms.", "run_times": ["r²SCAN and HSE06 on the channel's crystal in our DFT code (4 atoms): 11 s on 16 vCPUs (Intel Xeon).", "melt, quench and vibrations of the glass with PET-MAD, 6 runs (100 atoms): 2,528 to 2,619 s each on 4 vCPUs (AMD EPYC).", "r²SCAN relaxation of the glass in our DFT code, 6 runs (100 atoms): 196 to 622 s each on 16 vCPUs (Intel Xeon).", "levels of the glass in our DFT code, once with HSE06 and twice with dielectric-dependent PBE0, 6 runs (100 atoms): 238 to 430 s each on 16 vCPUs (AMD EPYC, Intel Xeon).", "melt and quench of the insulator on the channel with PET-MAD, 10 runs (282 atoms): 744 to 2,513 s each on 16 vCPUs (AMD EPYC, Intel Xeon).", "r²SCAN relaxation of the stack in our DFT code, 10 runs (372 atoms): 472 to 1,473 s each on 16 vCPUs (AMD EPYC, Intel Xeon)."]}